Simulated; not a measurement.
{"formula": "La3AlVS7", "space_group": "P6_3", "property": "effective masses", "method": {"name": "r²SCAN without spin–orbit coupling or phonons, as the bare bands' conductivity masses, averaged over each edge's carriers at 300 K", "program": "The DFT code and BoltzTraP2 26.3.1", "known_error": "We have no test on magnets or on bands as narrow as its electrons', whose masses depend strongly on the functional, and whose real carriers often hop as small polarons."}, "notes": ["A carrier's mass is the harmonic mean over directions.", "The distance to the next band is the least at one k-point, among the states within 0.1 eV of the edge.", "The moments are held in their order, which a real crystal may have lost at 300 K. Another order, even of nearly the same energy, can halve or double a heavy mass.", "Coordinates of k are in the reciprocal axes of the conventional cell.", "The remaining notes are on the crystal's structure and ground state.", "r²SCAN can choose the wrong magnetic order, or give one to a crystal that really has none."], "caution": "Some of these results are doubtful; see the notes after them.", "structure": {"cell": {"a": 10.169, "c": 6.151}, "sites": [["La", "6c", 0.1444, 0.3754, 0], ["Al", "2b", "1/3", "2/3", 0.4223], ["V", "2a", 0, 0, 0.3134], ["S", "2b", "1/3", "2/3", 0.7834], ["S", "6c", 0.0896, 0.2273, 0.5657], ["S", "6c", 0.1006, 0.5795, 0.2786]], "relaxed_in": "r²SCAN", "starting_structure": "a calculated one from the Materials Project"}, "values": {"electron_mass_mₑ": 5.5, "electron_masses_by_direction_mₑ": {"in the ab plane": 20, "along c": 2.3}, "electron_density_of_states_mass_mₑ": 8.4, "effective_density_of_conduction_states_at_300_K_per_cm3": 6.1e+20, "conduction_bottom_at": "L", "distance_to_the_next_conduction_band_of_its_spin_eV": 0.0, "hole_mass_mₑ": 2.8, "hole_masses_by_direction_mₑ": {"in the ab plane": 17, "along c": 1.1}, "hole_density_of_states_mass_mₑ": 5.0, "effective_density_of_valence_states_at_300_K_per_cm3": 2.8e+20, "valence_top_at": "H", "distance_to_the_next_valence_band_of_its_spin_eV": 0.19}, "ground_state": {"method": "r²SCAN", "program": "dft", "energy_above_hull_meV_per_atom": 0, "magnetic_order": "antiferromagnetic"}, "notes_on_the_results": {"notes": ["The valence band comes within 0.02 eV of its top at L too.", "HSE06 puts the conduction bottom near k = (0.32, 0.32, 0.5), so the electrons' masses may differ from these.", "HSE06 puts the valence top near k = (0.32, 0.32, 0.5), so the holes' masses may differ from these.", "The remaining notes are on the crystal's structure and ground state.", "Without a U, the gap in r²SCAN of a compound with moments on an open d shell can be several times too narrow."]}, "run_times": {"this_property": ["r²SCAN single point with band energies, 6 runs (24 atoms, 96 k-points, spin-polarised): from 51 s (bands at 1 k-point) to 6.4 min (bands at 261 k-points) on 16 vCPUs (AMD EPYC), summing to 25 min.", "BoltzTraP2, band interpolation and Boltzmann transport (24 atoms, 15 bands, 413 irreducible k-points): 8 s on 4 vCPUs (AMD EPYC).", "Together these used 6.7 vCPU-hours."]}}